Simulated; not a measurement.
{"formula": "CsCuHgF6", "space_group": "Imma", "property": "orbital make-up of the electronic states", "method": {"name": "r²SCAN, with Löwdin's projections of the states", "program": "our DFT code", "known_error": "In our tests on 61 crystals, our DFT code and VASP agreed within 0.05 eV on a centre and 1 point on a share nine times in ten, but another choice of orbitals often changes a share by 10 to 60% of itself, and typically moves a centre by 0.1 eV, or by 0.3 for an early metal's d and 0.7 for a metal's p."}, "notes": ["Our DFT code projects the states on free atoms' orbitals, made orthogonal by Löwdin's method, and our own script averages over energy, so counts and shares are approximate.", "A shell's centre is the mean energy of the middle 80% of its filled states, over all its element's atoms, and its marks are the means around their 10% and 90% points. Its count includes its share of the bonds, so a formally empty shell has one too.", "What a shell has below the lowest energy that is counted, as in the 2s bands of N, O and F, is left out, so its count can be short.", "Energies are from the valence-band top, and states are counted down to −12 eV, or −17 for Cs 5p and Hg 5d. A shell may have gaps between its marks, so its centre is a mean and needn't be a level. Weight in a distant band can pull a mark far out, and the centre too.", "The shares of the highest filled and the lowest empty state are means over any states that are degenerate with them. Those within 0.3 eV can differ, since a flatter band nearby can outweigh that state.", "The rest of the states lies in shells that aren't named, such as most elements' outer s, or in no orbital, as between the atoms. Most metals' empty p shells aren't projected on, so their neighbours' counts and shares take in part of that weight.", "The empty d shell of Cs isn't projected on, so the other atoms' shares take in part of that weight.", "These states are calculated without spin–orbit coupling, which would split Cs 5p and Hg 5d.", "The remaining notes are on the crystal's structure and ground state.", "r²SCAN can choose the wrong magnetic order, or give one to a crystal that really has none."], "caution": "The crystal's structure or ground state is in some doubt; see the notes after the results.", "values": {"filled_shells": {"Cs 5p": {"electrons_per_atom": 6.0, "centre_eV": -5.11, "lower_mark_eV": -5.5, "upper_mark_eV": -3.9}, "Cu 3d": {"electrons_per_atom": 8.7, "centre_eV": -3.81, "lower_mark_eV": -6.0, "upper_mark_eV": -1.4}, "Hg 5d": {"electrons_per_atom": 9.9, "centre_eV": -3.93, "lower_mark_eV": -5.3, "upper_mark_eV": -1.2}, "F 2p": {"electrons_per_atom": 5.7, "centre_eV": -2.66, "lower_mark_eV": -5.3, "upper_mark_eV": -1.1}}, "shares_within_0.3_eV_of_the_valence_band_top_percent": {"F 2p": 62, "Hg 5d": 30, "Cu 3d": 5, "the rest": 2}, "shares_within_0.3_eV_of_the_conduction_band_bottom_percent": {"Cu 3d": 59, "F 2p": 37, "the rest": 3}, "shares_of_the_highest_filled_state_percent": {"F 2p": 63, "Hg 5d": 29, "Cu 3d": 6, "the rest": 2}, "shares_of_the_lowest_empty_state_percent": {"Cu 3d": 63, "F 2p": 34, "the rest": 3}}, "structure": {"cell": {"a": 7.475, "b": 7.714, "c": 10.282}, "sites": [["Cs", "4e", 0, 0.25, 0.5997], ["Cu", "4c", 0.25, 0.25, 0.25], ["Hg", "4a", 0, 0, 0], ["F", "4e", 0, 0.25, 0.228], ["F", "4e", 0, 0.25, 0.8967], ["F", "16j", 0.2384, 0.0781, 0.3793]], "relaxed_in": "r²SCAN", "starting_structure": "a calculated one from the Alexandria database"}, "ground_state": {"method": "r²SCAN", "program": "our DFT code", "energy_above_hull_meV_per_atom": 0, "magnetic_order": "antiferromagnetic"}, "notes_on_the_results": {"notes": ["Cs 5p nowhere holds most of the states, so it has no band of its own.", "The remaining notes are on the crystal's structure and ground state.", "Without a U, the gap in r²SCAN of a compound with moments on an open d shell can be several times too narrow."]}, "run_times": {"this_property": ["Our DFT code, r²SCAN single point with density of states (18 atoms, 5×5×5 k-mesh, 11×11×11 k-mesh for the density of states, spin-polarised): 3.4 min on 16 vCPUs (Intel Xeon)."]}}